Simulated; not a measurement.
{"formula": "Y6RuI10", "space_group": "P-1", "property": "relaxed structure and formation energy", "method": {"name": "r²SCAN+rVV10", "program": "our DFT code", "known_error": "On compounds with a large volume per atom in our tests, it missed measured formation enthalpies by 0.06 eV per atom and volumes by 1.7% on average. Its competing phases and elements may have used any of our builds. Put on one zero, their energies agreed within 0.13 meV per atom in nine of ten, but about one magnetic run in fifty ended in another state."}, "notes": ["A learned potential took the relaxation's first steps, and DFT finished it. No distortion of lower symmetry was looked for, except any that an order of spins or orbitals brings, so the crystal may be unstable against one.", "The values with spin–orbit coupling rest on a further run, with no atom moved. All the others leave it out. In our tests on six compounds, our DFT code and VASP differed by 0.01 eV per atom on average in the coupling's effect on the formation energy.", "The hull is built from a list of measured and predicted phases of these elements, in the same method. Most of those were relaxed by a learned potential and then loosely by DFT, which in a few left the potential's cell as it was.", "In our tests the cohesive energies of 22 transition metals missed by 0.4 eV per atom on average, and a compound carries its elements' errors in proportion.", "A label such as Y1 counts that element's sites, in the structure's order.", "Our list of phases has no other structure of this formula, so none was compared."], "caution": "Some of these results are doubtful; see the notes after them.", "values": {"formation_energy_eV_per_atom": -1.398, "energy_above_hull_meV_per_atom": 0, "cohesive_energy_eV_per_atom": 4.18, "band_gap_eV": 0.29, "gap_is_direct": false, "least_direct_gap_eV": 0.35, "density_g_per_cm3": 5.05, "volume_Å3_per_atom": 36.8, "magnetic_order": "none", "formation_energy_with_spin_orbit_eV_per_atom": -1.382, "band_gap_with_spin_orbit_eV": 0.29, "least_direct_gap_with_spin_orbit_eV": 0.35, "dimensions_of_bonding": 3, "is_polar": false, "nearest_neighbours_Å": {"Y–Ru": 2.52, "Y–I": 2.98}, "neighbours": {"Y1": "1 Ru at 2.52 Å, 5 I at 3.05 to 3.37 Å and 4 Y at 3.68 to 3.84 Å", "Y2": "1 Ru at 2.77 Å and 5 I at 3.07 to 3.23 Å", "Y3": "1 Ru at 2.79 Å, 5 I at 2.98 to 3.26 Å and 1 Y at 3.68 Å", "Ru": "6 Y (2 at 2.52, 2 at 2.77 and 2 at 2.79 Å) [octahedron, uneven bonds]", "I1, I2 and I3": "3 Y at 3.07 to 3.37 Å", "I4": "2 Y at 2.98 and 3.05 Å (75° apart)", "I5": "4 Y at 3.16 to 3.22 Å"}, "lowest_mixture_of_other_formulas": [{"formula": "Y7RuI12", "space_group": "R-3", "share_of_atoms": 0.588, "formation_energy_eV_per_atom": -1.413, "structure_is_by_analogy": true}, {"formula": "Y4RuI5", "space_group": "P4_2/nnm", "share_of_atoms": 0.294, "formation_energy_eV_per_atom": -1.27, "structure_is_from": "the Materials Project"}, {"formula": "YI3", "space_group": "R-3", "share_of_atoms": 0.118, "formation_energy_eV_per_atom": -1.624, "structure_is_from": "the Materials Project"}], "energy_above_that_mixture_meV_per_atom": -2}, "structure": {"cell": {"a": 7.628, "b": 9.461, "c": 9.669, "alpha": 107.82, "beta": 97.28, "gamma": 104.98}, "sites": [["Y", "2i", 0.0284, 0.7283, 0.9204], ["Y", "2i", 0.1155, 0.0411, 0.7505], ["Y", "2i", 0.3635, 0.1328, 0.1723], ["Ru", "1a", 0, 0, 0], ["I", "2i", 0.0882, 0.3725, 0.8186], ["I", "2i", 0.2043, 0.7303, 0.6443], ["I", "2i", 0.2721, 0.0919, 0.4682], ["I", "2i", 0.3585, 0.4624, 0.2774], ["I", "2i", 0.4475, 0.8102, 0.0917]], "relaxed_in": "r²SCAN+rVV10", "before_relaxation": {"source": "a calculated one from the Materials Project", "space_group": "P-1", "cell": {"a": 7.721, "b": 9.646, "c": 9.677, "alpha": 107.22, "beta": 96.76, "gamma": 104.99}, "sites": [["Y", "2i", 0.0322, 0.7191, 0.918], ["Y", "2i", 0.1129, 0.0409, 0.7632], ["Y", "2i", 0.3555, 0.1266, 0.1697], ["Ru", "1a", 0, 0, 0], ["I", "2i", 0.0857, 0.3713, 0.817], ["I", "2i", 0.2155, 0.7392, 0.6502], ["I", "2i", 0.2603, 0.0871, 0.4628], ["I", "2i", 0.353, 0.4535, 0.2731], ["I", "2i", 0.4551, 0.8138, 0.0934]]}}, "notes_on_the_results": {"notes": ["With a gap as narrow as this crystal's, r²SCAN+rVV10 can put the wrong valley lowest, as it does in Ge.", "Through its 5 I, Y1 shares edges with 2 Y, and corners with 6 Y (Y–I–Y 74 to 174°). Through its 5 I, Y2 shares edges with 2 Y, and corners with 7 Y (Y–I–Y 74 to 174°). Through its 5 I, Y3 shares edges with 3 Y, and corners with 5 Y (Y–I–Y 74 to 172°). That count leaves out Ru.", "The formation energy is relative to hcp Y (ferromagnetic in r²SCAN+rVV10, unlike the real metal; the moments lower that metal by about 40 meV per Y atom), hcp Ru and solid I₂.", "The relaxed crystal is itself among the listed phases, one from the Materials Project, and the Materials Project or the COD lists a sample in its space group.", "No moments survive from a start with parallel spins.", "The band gap is indirect, from the zone-boundary point k = (0.5, −0.5, 0) to a point near k = (0.11, 0.28, 0.02). The least direct gap lies at a point near k = (0.22, −0.17, 0). Here k is in the reciprocal axes of the conventional cell.", "Spin–orbit coupling changes the gap by at most a third, and on average narrows the direct gaps by under a third of the least one, so the bands are taken not to be inverted by it.", "In r²SCAN+rVV10, a gap as narrow as this crystal's is often half the real one, or less."]}, "run_times": {"relaxation_and_ground_state": ["The learned potential PET-MAD, first guess at the structure, which DFT may not use (17 atoms): 10 s on 4 vCPUs (Intel Xeon).", "Our DFT code, r²SCAN+rVV10 single point, 5 runs (17 atoms): from 12 s (36 k-points, light settings) to 41 s (18 k-points, spin-polarised) on 16 vCPUs (AMD EPYC), summing to 2.1 min.", "Our DFT code, r²SCAN+rVV10 relaxation, 2 runs (17 atoms): 37 s (80 k-points, 2 steps) and 38 s (36 k-points, 6 steps) on 16 vCPUs (AMD EPYC).", "Our DFT code, r²SCAN+rVV10 single point with band energies, 3 runs (17 atoms, 36 k-points): from 22 s (bands at 30 k-points) to 30 s (bands at 151 k-points) on 16 vCPUs (AMD EPYC), summing to 81 s.", "Our DFT code, r²SCAN+rVV10+SOC single point with band energies, 2 runs (17 atoms, 36 k-points): 59 s (bands at 15 k-points) and 69 s (with a search for the band edges over many further k-points) on 16 vCPUs (AMD EPYC).", "Together these used 1.8 vCPU-hours."]}}